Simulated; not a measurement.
{"material": "LaZn₄ on Si(001)", "family": "metallic compounds on silicon and germanium", "design": {"semiconductor": "Si", "face": "(001)", "contact": "LaZn4"}, "name": "LaZn₄ on Si(001)", "semiconductor": "Si", "semiconductor_face": "(001)", "contact": "LaZn4", "contact_structure": "relaxed from COD 2018489", "contact_space_group": "Cmcm", "spin": "none, so any magnetic order is left out", "terminating_element": null, "segregated_element": null, "method": "Periodic cells of alternating semiconductor and contact, each with two interfaces and its own orientation of the contact, which takes the strain. The learned potential PET-MAD chose each cell's endings and arrangement. Our DFT code then relaxed all but the semiconductor's middle in r²SCAN (PAW, 480 eV). A barrier joins r²SCAN's Fermi level to the bulk's HSE06 band edges through the electrostatic potential in that middle, with spin–orbit coupling in the valence edge. It and the interface energy are means of the cell's two interfaces. The interface energy is against the bulk semiconductor and the strained contact, whose strain energy is the learned potential's, at the chemical potentials given, and against the pure element for any added atoms. A relaxation has settled once its forces are under 0.12 eV/Å and the next step promises under 0.03 eV, or once they are under 0.35 eV/Å and two steps have gained under 0.03 eV.", "check_against_measurements": {"summary": "This method failed its comparison with measurements on such contacts. Against published barriers of 12 compound contacts on Si and Ge, half of them sputtered nitrides and most with one reading, it was 0.30 eV off (root mean square). The difference between two contacts was 0.36 eV off, which is worse than the 0.26 eV of predicting none, and had the right sign in only 7 of 18 pairs that differ by 0.2 eV or more. Three of the nitrides, including the worst miss, had an amorphous layer at the interface, which the calculation lacks, but it fails without them too. SiGe and interface energies are unchecked. So these values are this method's, and aren't known to be a real contact's.", "properties": {}}, "notes": ["every interface is clean and at 0 K; the search lets the outer 3 to 4 Å of each crystal mix, which for a reactive metal can take up most or all of the contact, as that may be only 11 Å thick", "the search is short and can miss the lowest arrangement, and the barriers have no image lowering or band bending", "the k-mesh is shifted to leave out the zone's centre, so states at a band's very edge aren't sampled; a negative barrier means that the Fermi level lies in the band, and its size is rough", "VASP supplied the band edges' small steps from the k-mesh to the true extrema, and the spin–orbit shift"], "caution": "Some of these results are doubtful; see the notes after them.", "electron_barrier_eV": 0.36, "hole_barrier_eV": 0.76, "hse06_band_gap_eV": 1.12, "interface_energy_J_per_m2": 0.53, "values_are": "means over the cells", "cells_without_a_result": 0, "barrier_standard_error_eV": 0.1, "barrier_standard_error_is": "from the 0.14 eV by which such a contact's cells usually scatter", "chemical_potentials_against_the_elements_eV": {"Si": 0.0, "La": -0.94, "Zn": -0.23}, "cells": [{"contact_face": "(010)", "contact_strains_percent": [0.9, -3.2], "area_angstrom2": 74.0, "formula": "La17Si81Zn48", "electron_barrier_eV": 0.41, "hole_barrier_eV": 0.71, "interface_energy_J_per_m2": 0.41, "rough_electron_barriers_at_the_semiconductors_upper_and_lower_faces_from_the_field_in_its_middle_eV": [0.33, 0.49], "depth_of_the_deepest_atom_whose_bonding_differs_from_the_bulks_angstrom": 4.1, "k_mesh": [4, 4, 1], "largest_force_eV_per_angstrom": 0.019, "relaxation_settled": true, "thickest_mixed_layer_angstrom": 2.4, "contact_atoms": 65, "contact_atoms_over_3.6_angstrom_from_the_semiconductors": 48, "structure_from_the_learned_potential": {"lattice_angstrom": [[3.846, 7.693, 0.0], [-7.693, 3.846, 0.0], [2.362, -0.242, 39.146]], "species": ["Zn", "Zn", "Zn", "Zn", "Zn", "Zn", "Zn", "Zn", "Zn", "Zn", "Zn", "Zn", "La", "La", "La", "La", "Si", "Si", "Si", "Si", "Si", "Si", "Si", "Si", "Si", "Si", "Si", "Si", "Si", "Si", "Si", "Si", "Si", "Si", "Si", "Si", "Si", "Si", "Si", "Si", "Si", "Si", "Si", "Si", "Si", "Si", "Si", "Si", "Si", "Si", "Si", "Si", "Si", "Si", "Si", "Si", "Si", "Si", "Si", "Si", "Si", "Si", "Si", "Si", "Si", "Si", "Si", "Si", "Si", "Si", "Si", "Si", "Si", "Si", "Si", "Si", "Si", "Si", "Si", "Si", "Si", "Si", "Si", "Si", "Si", "Si", "Si", "Si", "La", "Si", "Si", "Si", "Si", "Si", "Si", "Si", "Si", "Si", "La", "La", "La", "La", "Zn", "Zn", "Zn", "Zn", "Zn", "Zn", "Zn", "Zn", "Zn", "Zn", "Zn", "Zn", "Zn", "Zn", "Zn", "Zn", "La", "La", "La", "La", "Zn", "Zn", "Zn", "Zn", "Zn", "Zn", "Zn", "Zn", "Zn", "Zn", "Zn", "Zn", "Zn", "Zn", "Zn", "Zn", "La", "La", "La", "La", "Zn", "Zn", "Zn", "Zn"], "cartesian_positions_angstrom": [[-4.206, 5.937, -14.336], [-0.478, 4.052, -14.302], [-3.417, 3.078, -14.246], [-7.324, 4.569, -14.194], [-1.427, 6.973, -14.228], [-5.158, 8.773, -14.173], [1.553, 7.669, -14.125], [-2.461, 9.679, -14.124], [-6.25, 6.688, -13.258], [-2.371, 5.056, -13.041], [-0.506, 8.798, -12.816], [-4.276, 10.476, -12.575], [-1.524, 2.119, -11.959], [0.464, 5.862, -11.558], [-5.244, 3.997, -11.585], [-3.369, 7.627, -11.246], [1.234, 2.928, -10.897], [-2.384, 4.785, -10.711], [-0.178, 8.996, -10.363], [-4.118, 10.475, -10.122], [0.009, 1.291, -9.608], [-2.018, 9.644, -8.979], [-1.327, 5.775, -8.873], [-2.14, 1.865, -8.827], [-5.584, 5.832, -8.807], [1.579, 5.856, -8.78], [-1.955, 7.699, -7.59], [-5.682, 3.836, -7.517], [-1.886, 3.867, -7.542], [1.937, 3.911, -7.455], [1.85, 7.705, -7.377], [-0.082, 7.708, -6.096], [-3.787, 3.854, -6.131], [-3.829, 7.691, -6.131], [-7.667, 3.849, -6.144], [0.001, 3.828, -6.119], [0.0, 9.616, -4.76], [-3.846, 5.77, -4.76], [-3.846, 9.616, -4.76], [0.0, 1.923, -4.76], [0.0, 5.77, -4.76], [1.923, 5.77, -3.4], [-1.923, 1.923, -3.4], [-1.923, 5.77, -3.4], [-1.923, 9.616, -3.4], [-5.77, 5.77, -3.4], [1.923, 7.693, -2.04], [-1.923, 3.846, -2.04], [-1.923, 7.693, -2.04], [-5.77, 3.846, -2.04], [-5.77, 7.693, -2.04], [-3.846, 7.693, -0.68], [-7.693, 3.846, -0.68], [0.0, 3.846, -0.68], [0.0, 7.693, -0.68], [-3.846, 3.846, -0.68], [-3.846, 9.616, 0.68], [0.0, 1.923, 0.68], [0.0, 5.77, 0.68], [0.0, 9.616, 0.68], [-3.846, 5.77, 0.68], [-1.923, 5.77, 2.04], [-1.923, 9.616, 2.04], [-5.77, 5.77, 2.04], [1.923, 5.77, 2.04], [-1.923, 1.923, 2.04], [-1.923, 7.693, 3.4], [-5.77, 3.846, 3.4], [-5.77, 7.693, 3.4], [1.923, 7.693, 3.4], [-1.923, 3.846, 3.4], [0.0, 3.846, 4.76], [0.0, 7.693, 4.76], [-3.846, 3.846, 4.76], [-3.846, 7.693, 4.76], [-3.846, 11.539, 4.76], [-0.02, 5.749, 6.088], [0.056, 9.643, 6.07], [-3.844, 5.799, 6.258], [-3.825, 9.577, 6.152], [-0.031, 1.925, 6.068], [1.859, 5.688, 7.472], [-1.912, 1.992, 7.451], [-1.766, 9.477, 7.476], [-5.948, 5.714, 7.57], [-1.795, 5.737, 7.649], [1.576, 7.715, 8.615], [-6.056, 3.657, 8.75], [-3.899, 7.855, 9.051], [-0.822, 7.628, 8.903], [-1.53, 3.772, 8.976], [0.864, 3.453, 9.227], [3.488, 7.429, 10.03], [-4.586, 4.912, 10.081], [-2.859, 3.602, 11.07], [0.872, 1.716, 11.02], [-1.418, 7.49, 11.137], [2.901, 5.631, 11.466], [0.01, 4.664, 11.917], [-1.896, 10.421, 12.088], [1.777, 8.464, 12.261], [-3.902, 6.57, 12.539], [-2.818, 3.727, 13.525], [0.857, 1.831, 13.42], [-0.943, 7.549, 13.47], [2.922, 5.693, 13.826], [-4.93, 4.522, 14.769], [-0.124, 9.543, 14.785], [-0.905, 2.838, 14.832], [-1.785, 5.605, 14.84], [1.675, 3.749, 14.821], [4.0, 7.649, 14.866], [0.797, 6.459, 14.85], [-2.729, 8.564, 14.895], [1.878, 8.498, 15.904], [-3.909, 6.572, 15.92], [-1.921, 10.436, 16.325], [-0.053, 4.658, 16.384], [-0.965, 7.564, 17.42], [0.964, 1.799, 17.385], [-2.905, 3.716, 17.32], [2.874, 5.64, 17.263], [1.941, 8.526, 18.366], [-3.864, 6.603, 18.369], [-1.928, 10.436, 18.772], [-0.01, 4.688, 18.816], [0.139, 9.458, 19.852], [2.022, 3.663, 19.877], [-2.078, 5.661, 19.861], [3.733, 7.607, 19.868], [-2.994, 8.418, 19.853], [-1.025, 2.651, 19.88], [1.06, 6.707, 19.858], [-4.761, 4.784, 19.872], [2.87, 5.632, 21.18], [-2.891, 3.718, 21.186], [-0.964, 7.55, 21.058], [0.956, 1.794, 21.196], [-0.001, 4.685, 22.366], [-1.94, 10.419, 22.26], [1.947, 8.543, 22.488], [-3.874, 6.59, 22.514], [2.909, 5.668, 23.626], [-2.964, 3.718, 23.638], [-0.952, 7.616, 23.493], [0.934, 1.76, 23.683]]}, "structure_relaxed_in_r2scan": {"lattice_angstrom": [[3.846, 7.693, 0.0], [-7.693, 3.846, 0.0], [2.384, -0.21, 39.423]], "species": ["Zn", "Zn", "Zn", "Zn", "Zn", "Zn", "Zn", "Zn", "Zn", "Zn", "Zn", "Zn", "La", "La", "La", "La", "Si", "Si", "Si", "Si", "Si", "Si", "Si", "Si", "Si", "Si", "Si", "Si", "Si", "Si", "Si", "Si", "Si", "Si", "Si", "Si", "Si", "Si", "Si", "Si", "Si", "Si", "Si", "Si", "Si", "Si", "Si", "Si", "Si", "Si", "Si", "Si", "Si", "Si", "Si", "Si", "Si", "Si", "Si", "Si", "Si", "Si", "Si", "Si", "Si", "Si", "Si", "Si", "Si", "Si", "Si", "Si", "Si", "Si", "Si", "Si", "Si", "Si", "Si", "Si", "Si", "Si", "Si", "Si", "Si", "Si", "Si", "Si", "La", "Si", "Si", "Si", "Si", "Si", "Si", "Si", "Si", "Si", "La", "La", "La", "La", "Zn", "Zn", "Zn", "Zn", "Zn", "Zn", "Zn", "Zn", "Zn", "Zn", "Zn", "Zn", "Zn", "Zn", "Zn", "Zn", "La", "La", "La", "La", "Zn", "Zn", "Zn", "Zn", "Zn", "Zn", "Zn", "Zn", "Zn", "Zn", "Zn", "Zn", "Zn", "Zn", "Zn", "Zn", "La", "La", "La", "La", "Zn", "Zn", "Zn", "Zn"], "cartesian_positions_angstrom": [[-4.201, 5.873, -14.338], [-0.495, 4.059, -14.275], [-3.413, 3.121, -14.265], [-7.3, 4.573, -14.221], [-1.461, 6.89, -14.238], [-5.2, 8.779, -14.209], [1.546, 7.593, -14.157], [-2.5, 9.653, -14.163], [-6.227, 6.687, -13.216], [-2.389, 5.028, -12.928], [-0.488, 8.778, -12.891], [-4.308, 10.475, -12.598], [-1.51, 2.076, -12.0], [0.441, 5.848, -11.532], [-5.26, 3.949, -11.598], [-3.405, 7.603, -11.183], [1.191, 2.913, -10.852], [-2.402, 4.706, -10.599], [-0.185, 8.893, -10.387], [-4.142, 10.493, -10.134], [-0.051, 1.29, -9.563], [-2.013, 9.629, -8.989], [-1.293, 5.777, -8.852], [-2.209, 1.903, -8.857], [-5.626, 5.842, -8.788], [1.586, 5.848, -8.762], [-1.958, 7.695, -7.573], [-5.683, 3.821, -7.527], [-1.885, 3.871, -7.537], [1.943, 3.91, -7.435], [1.86, 7.73, -7.398], [-0.066, 7.716, -6.098], [-3.788, 3.854, -6.13], [-3.825, 7.692, -6.115], [-7.669, 3.848, -6.148], [0.0, 3.822, -6.112], [0.0, 9.616, -4.76], [-3.846, 5.77, -4.76], [-3.846, 9.616, -4.76], [0.0, 1.923, -4.76], [0.0, 5.77, -4.76], [1.923, 5.77, -3.4], [-1.923, 1.923, -3.4], [-1.923, 5.77, -3.4], [-1.923, 9.616, -3.4], [-5.77, 5.77, -3.4], [1.923, 7.693, -2.04], [-1.923, 3.846, -2.04], [-1.923, 7.693, -2.04], [-5.77, 3.846, -2.04], [-5.77, 7.693, -2.04], [-3.846, 7.693, -0.68], [-7.693, 3.846, -0.68], [0.0, 3.846, -0.68], [0.0, 7.693, -0.68], [-3.846, 3.846, -0.68], [-3.846, 9.616, 0.68], [0.0, 1.923, 0.68], [0.0, 5.77, 0.68], [0.0, 9.616, 0.68], [-3.846, 5.77, 0.68], [-1.923, 5.77, 2.04], [-1.923, 9.616, 2.04], [-5.77, 5.77, 2.04], [1.923, 5.77, 2.04], [-1.923, 1.923, 2.04], [-1.923, 7.693, 3.4], [-5.77, 3.846, 3.4], [-5.77, 7.693, 3.4], [1.923, 7.693, 3.4], [-1.923, 3.846, 3.4], [0.0, 3.846, 4.76], [0.0, 7.693, 4.76], [-3.846, 3.846, 4.76], [-3.846, 7.693, 4.76], [-3.846, 11.539, 4.76], [0.001, 5.748, 6.084], [0.059, 9.642, 6.062], [-3.838, 5.791, 6.244], [-3.821, 9.596, 6.129], [-0.027, 1.929, 6.054], [1.887, 5.678, 7.441], [-1.905, 1.994, 7.431], [-1.766, 9.463, 7.462], [-5.943, 5.706, 7.542], [-1.783, 5.728, 7.633], [1.586, 7.7, 8.565], [-6.087, 3.667, 8.694], [-3.922, 7.835, 9.058], [-0.811, 7.628, 8.89], [-1.539, 3.764, 8.953], [0.841, 3.354, 9.245], [3.474, 7.392, 10.004], [-4.604, 4.886, 10.042], [-2.91, 3.528, 10.963], [0.858, 1.663, 11.009], [-1.396, 7.441, 11.114], [2.844, 5.604, 11.417], [-0.022, 4.657, 11.905], [-1.931, 10.371, 12.018], [1.769, 8.442, 12.236], [-3.926, 6.566, 12.519], [-2.85, 3.707, 13.428], [0.84, 1.836, 13.401], [-0.968, 7.54, 13.476], [2.892, 5.681, 13.763], [-4.929, 4.512, 14.761], [-0.129, 9.562, 14.782], [-0.934, 2.858, 14.809], [-1.794, 5.553, 14.827], [1.663, 3.748, 14.825], [4.013, 7.619, 14.842], [0.788, 6.441, 14.85], [-2.747, 8.617, 14.874], [1.885, 8.511, 15.956], [-3.893, 6.578, 15.939], [-1.92, 10.447, 16.351], [-0.065, 4.646, 16.398], [-0.976, 7.57, 17.423], [0.956, 1.797, 17.428], [-2.913, 3.709, 17.4], [2.874, 5.628, 17.28], [1.917, 8.504, 18.447], [-3.867, 6.603, 18.43], [-1.939, 10.441, 18.857], [-0.025, 4.677, 18.898], [0.15, 9.422, 19.987], [2.053, 3.658, 20.0], [-2.102, 5.701, 19.996], [3.686, 7.628, 19.998], [-2.996, 8.377, 19.986], [-1.042, 2.604, 20.009], [1.048, 6.718, 19.991], [-4.748, 4.829, 19.996], [2.871, 5.638, 21.33], [-2.894, 3.715, 21.331], [-0.962, 7.551, 21.26], [0.955, 1.797, 21.363], [-0.0, 4.67, 22.545], [-1.936, 10.427, 22.411], [1.946, 8.557, 22.733], [-3.872, 6.578, 22.761], [2.899, 5.662, 23.804], [-2.956, 3.705, 23.832], [-0.965, 7.602, 23.737], [0.93, 1.759, 23.923]]}}, {"contact_face": "(110)", "contact_strains_percent": [1.4, 0.9], "area_angstrom2": 74.0, "formula": "La12Si80Zn42", "electron_barrier_eV": 0.31, "hole_barrier_eV": 0.81, "interface_energy_J_per_m2": 0.64, "rough_electron_barriers_at_the_semiconductors_upper_and_lower_faces_from_the_field_in_its_middle_eV": [0.2, 0.42], "k_mesh": [4, 4, 1], "largest_force_eV_per_angstrom": 0.05, "relaxation_settled": true, "thickest_mixed_layer_angstrom": 1.4, "contact_atoms": 54, "contact_atoms_over_3.6_angstrom_from_the_semiconductors": 35, "structure_from_the_learned_potential": {"lattice_angstrom": [[3.846, 7.693, 0.0], [-7.693, 3.846, 0.0], [-0.745, 3.538, 35.952]], "species": ["Zn", "Zn", "Zn", "Zn", "Zn", "Zn", "La", "La", "Zn", "Zn", "Zn", "Zn", "Si", "La", "Zn", "La", "Zn", "Si", "Zn", "Si", "Si", "Si", "Si", "Si", "Si", "Si", "Si", "Si", "Si", "Si", "Si", "Si", "Si", "Si", "Si", "Si", "Si", "Si", "Si", "Si", "Si", "Si", "Si", "Si", "Si", "Si", "Si", "Si", "Si", "Si", "Si", "Si", "Si", "Si", "Si", "Si", "Si", "Si", "Si", "Si", "Si", "Si", "Si", "Si", "Si", "Si", "Si", "Si", "Si", "Si", "Si", "Si", "Si", "Si", "Si", "Si", "Si", "Si", "Si", "Si", "Si", "Si", "Si", "Si", "Si", "Si", "Si", "Si", "Si", "Si", "Si", "Si", "Si", "Si", "Si", "Si", "Si", "Zn", "La", "Zn", "Zn", "La", "Zn", "Zn", "Zn", "Zn", "La", "Zn", "La", "Zn", "Zn", "Zn", "Zn", "Zn", "Zn", "Zn", "Zn", "Zn", "Zn", "Zn", "La", "La", "Zn", "Zn", "Zn", "Zn", "La", "La", "Zn", "Zn", "Zn", "Zn", "Zn", "Zn"], "cartesian_positions_angstrom": [[-3.564, 4.557, -14.62], [2.138, 6.572, -14.554], [-0.359, 0.981, -14.343], [-1.175, 3.785, -14.36], [-1.989, 6.496, -14.134], [-3.176, 9.68, -14.035], [-5.284, 7.199, -14.226], [0.129, 9.102, -13.936], [-5.748, 4.114, -13.502], [0.304, 5.537, -13.256], [-0.079, 2.615, -12.511], [-2.904, 7.881, -12.197], [-0.605, 7.134, -11.648], [-2.589, 4.393, -11.546], [-2.03, 10.355, -11.498], [2.52, 7.46, -11.402], [-5.806, 5.297, -11.341], [-0.015, 9.226, -10.494], [0.062, 5.242, -10.19], [-3.942, 6.594, -10.105], [-0.085, 2.647, -10.124], [-3.707, 9.006, -10.004], [-2.01, 1.939, -8.952], [-1.988, 5.787, -8.867], [1.976, 5.716, -8.854], [-1.754, 9.525, -8.831], [-5.862, 5.934, -8.802], [1.978, 7.7, -7.559], [-5.756, 3.869, -7.578], [-2.038, 3.847, -7.51], [-1.847, 7.65, -7.435], [1.912, 3.911, -7.359], [0.076, 7.679, -6.121], [-3.899, 3.851, -6.117], [-3.806, 7.694, -6.095], [-7.666, 3.851, -6.161], [-0.078, 3.856, -6.121], [0.0, 9.616, -4.76], [-3.846, 5.77, -4.76], [-3.846, 9.616, -4.76], [0.0, 1.923, -4.76], [0.0, 5.77, -4.76], [1.923, 5.77, -3.4], [-1.923, 1.923, -3.4], [-1.923, 5.77, -3.4], [-1.923, 9.616, -3.4], [-5.77, 5.77, -3.4], [1.923, 7.693, -2.04], [-1.923, 3.846, -2.04], [-1.923, 7.693, -2.04], [-5.77, 3.846, -2.04], [-5.77, 7.693, -2.04], [-3.846, 7.693, -0.68], [-7.693, 3.846, -0.68], [0.0, 3.846, -0.68], [0.0, 7.693, -0.68], [-3.846, 3.846, -0.68], [-3.846, 9.616, 0.68], [0.0, 1.923, 0.68], [0.0, 5.77, 0.68], [0.0, 9.616, 0.68], [-3.846, 5.77, 0.68], [-1.923, 5.77, 2.04], [-1.923, 9.616, 2.04], [-5.77, 5.77, 2.04], [1.923, 5.77, 2.04], [-1.923, 1.923, 2.04], [-1.923, 7.693, 3.4], [-5.77, 3.846, 3.4], [-5.77, 7.693, 3.4], [1.923, 7.693, 3.4], [-1.923, 3.846, 3.4], [0.0, 3.846, 4.76], [0.0, 7.693, 4.76], [-3.846, 3.846, 4.76], [-3.846, 7.693, 4.76], [-3.846, 11.539, 4.76], [-0.014, 5.77, 6.17], [-0.046, 9.617, 6.095], [-3.793, 5.76, 6.123], [-3.921, 9.624, 6.115], [0.076, 1.919, 6.109], [-1.908, 1.892, 7.34], [-2.007, 9.639, 7.43], [-5.672, 5.754, 7.503], [-1.926, 5.752, 7.572], [1.893, 5.75, 7.575], [-2.061, 7.774, 8.829], [-1.881, 3.698, 8.804], [1.928, 7.773, 8.821], [-5.774, 3.812, 8.871], [-5.684, 7.642, 8.947], [-0.089, 8.307, 10.006], [0.06, 3.095, 10.111], [-3.802, 3.017, 10.138], [-0.038, 0.584, 10.213], [-3.839, 8.052, 10.458], [-1.878, 4.282, 11.363], [1.347, 6.031, 11.41], [-1.815, 6.952, 11.465], [-3.081, 10.132, 11.542], [-4.981, 5.302, 11.587], [-0.768, 9.33, 12.248], [0.158, 3.219, 12.525], [-0.182, 0.344, 13.051], [-1.858, 5.529, 13.489], [-3.838, 8.248, 13.925], [-5.641, 3.15, 14.027], [-2.296, 2.465, 14.258], [-0.505, 7.589, 14.075], [-6.434, 5.874, 14.345], [0.481, 4.882, 14.329], [1.934, 6.946, 14.463], [-4.056, 5.09, 14.613], [0.22, 3.27, 16.257], [-1.521, 9.123, 15.934], [1.803, 5.341, 16.507], [-4.106, 3.569, 16.632], [-5.042, 6.361, 16.564], [0.794, 8.085, 16.475], [-7.425, 3.884, 16.783], [-1.678, 5.838, 16.682], [-1.852, 2.559, 17.402], [-3.568, 8.346, 17.24], [-4.742, 4.887, 18.68], [1.244, 6.783, 18.555], [1.028, 3.527, 19.267], [-0.852, 9.326, 19.149], [-2.422, 4.057, 19.412], [-4.205, 9.641, 19.315], [-1.374, 1.212, 19.446], [-3.282, 6.88, 19.362], [-6.767, 4.093, 19.975], [-0.845, 6.112, 19.676]]}, "structure_relaxed_in_r2scan": {"lattice_angstrom": [[3.846, 7.693, 0.0], [-7.693, 3.846, 0.0], [-0.737, 3.514, 36.059]], "species": ["Zn", "Zn", "Zn", "Zn", "Zn", "Zn", "La", "La", "Zn", "Zn", "Zn", "Zn", "Si", "La", "Zn", "La", "Zn", "Si", "Zn", "Si", "Si", "Si", "Si", "Si", "Si", "Si", "Si", "Si", "Si", "Si", "Si", "Si", "Si", "Si", "Si", "Si", "Si", "Si", "Si", "Si", "Si", "Si", "Si", "Si", "Si", "Si", "Si", "Si", "Si", "Si", "Si", "Si", "Si", "Si", "Si", "Si", "Si", "Si", "Si", "Si", "Si", "Si", "Si", "Si", "Si", "Si", "Si", "Si", "Si", "Si", "Si", "Si", "Si", "Si", "Si", "Si", "Si", "Si", "Si", "Si", "Si", "Si", "Si", "Si", "Si", "Si", "Si", "Si", "Si", "Si", "Si", "Si", "Si", "Si", "Si", "Si", "Si", "Zn", "La", "Zn", "Zn", "La", "Zn", "Zn", "Zn", "Zn", "La", "Zn", "La", "Zn", "Zn", "Zn", "Zn", "Zn", "Zn", "Zn", "Zn", "Zn", "Zn", "Zn", "La", "La", "Zn", "Zn", "Zn", "Zn", "La", "La", "Zn", "Zn", "Zn", "Zn", "Zn", "Zn"], "cartesian_positions_angstrom": [[-3.569, 4.565, -14.622], [2.144, 6.584, -14.557], [-0.338, 0.967, -14.347], [-1.176, 3.803, -14.385], [-2.074, 6.516, -14.232], [-3.164, 9.704, -14.07], [-5.266, 7.225, -14.204], [0.1, 9.098, -13.917], [-5.717, 4.106, -13.527], [0.227, 5.67, -13.324], [-0.15, 2.626, -12.512], [-2.831, 7.9, -12.228], [-0.575, 7.154, -11.551], [-2.645, 4.38, -11.541], [-2.033, 10.367, -11.512], [2.529, 7.488, -11.356], [-5.871, 5.29, -11.352], [-0.013, 9.237, -10.47], [0.056, 5.226, -10.168], [-3.955, 6.637, -10.144], [-0.075, 2.685, -10.109], [-3.724, 9.022, -9.996], [-1.991, 1.926, -8.92], [-2.006, 5.806, -8.88], [1.964, 5.703, -8.816], [-1.762, 9.527, -8.817], [-5.853, 5.916, -8.812], [1.978, 7.688, -7.527], [-5.759, 3.862, -7.569], [-2.039, 3.866, -7.518], [-1.849, 7.648, -7.431], [1.922, 3.892, -7.355], [0.07, 7.676, -6.113], [-3.899, 3.85, -6.117], [-3.804, 7.692, -6.093], [-7.662, 3.848, -6.149], [-0.071, 3.851, -6.126], [0.0, 9.616, -4.76], [-3.846, 5.77, -4.76], [-3.846, 9.616, -4.76], [0.0, 1.923, -4.76], [0.0, 5.77, -4.76], [1.923, 5.77, -3.4], [-1.923, 1.923, -3.4], [-1.923, 5.77, -3.4], [-1.923, 9.616, -3.4], [-5.77, 5.77, -3.4], [1.923, 7.693, -2.04], [-1.923, 3.846, -2.04], [-1.923, 7.693, -2.04], [-5.77, 3.846, -2.04], [-5.77, 7.693, -2.04], [-3.846, 7.693, -0.68], [-7.693, 3.846, -0.68], [0.0, 3.846, -0.68], [0.0, 7.693, -0.68], [-3.846, 3.846, -0.68], [-3.846, 9.616, 0.68], [0.0, 1.923, 0.68], [0.0, 5.77, 0.68], [0.0, 9.616, 0.68], [-3.846, 5.77, 0.68], [-1.923, 5.77, 2.04], [-1.923, 9.616, 2.04], [-5.77, 5.77, 2.04], [1.923, 5.77, 2.04], [-1.923, 1.923, 2.04], [-1.923, 7.693, 3.4], [-5.77, 3.846, 3.4], [-5.77, 7.693, 3.4], [1.923, 7.693, 3.4], [-1.923, 3.846, 3.4], [0.0, 3.846, 4.76], [0.0, 7.693, 4.76], [-3.846, 3.846, 4.76], [-3.846, 7.693, 4.76], [-3.846, 11.539, 4.76], [-0.018, 5.772, 6.157], [-0.045, 9.619, 6.092], [-3.797, 5.761, 6.114], [-3.911, 9.627, 6.107], [0.066, 1.924, 6.109], [-1.917, 1.914, 7.345], [-1.998, 9.641, 7.425], [-5.679, 5.756, 7.494], [-1.931, 5.758, 7.556], [1.895, 5.756, 7.538], [-2.063, 7.77, 8.815], [-1.899, 3.723, 8.821], [1.918, 7.782, 8.788], [-5.759, 3.819, 8.864], [-5.69, 7.66, 8.919], [-0.093, 8.29, 10.003], [0.054, 3.061, 10.086], [-3.812, 2.972, 10.174], [-0.03, 0.615, 10.157], [-3.826, 8.083, 10.451], [-1.824, 4.275, 11.368], [1.334, 5.999, 11.399], [-1.82, 6.922, 11.462], [-3.069, 10.183, 11.465], [-4.914, 5.328, 11.566], [-0.826, 9.263, 12.262], [0.175, 3.17, 12.512], [-0.134, 0.294, 13.104], [-1.886, 5.527, 13.503], [-3.798, 8.274, 13.867], [-5.579, 3.156, 14.064], [-2.339, 2.43, 14.251], [-0.512, 7.552, 14.1], [-6.408, 5.896, 14.349], [0.445, 4.874, 14.326], [1.917, 6.928, 14.448], [-4.045, 5.088, 14.594], [0.198, 3.26, 16.24], [-1.531, 9.098, 15.961], [1.767, 5.316, 16.491], [-4.158, 3.558, 16.609], [-5.056, 6.373, 16.542], [0.804, 8.049, 16.48], [-7.472, 3.888, 16.827], [-1.736, 5.817, 16.749], [-1.858, 2.57, 17.448], [-3.604, 8.357, 17.32], [-4.696, 4.868, 18.688], [1.25, 6.766, 18.597], [1.068, 3.53, 19.286], [-0.806, 9.315, 19.172], [-2.367, 4.057, 19.504], [-4.174, 9.641, 19.422], [-1.38, 1.228, 19.532], [-3.257, 6.863, 19.475], [-6.756, 4.115, 19.994], [-0.818, 6.098, 19.778]]}}], "notes_on_the_results": {"notes": ["the chemical potentials given are in the middle of the range that the two crystals allow; the search could add or remove atoms at those, as if from a reservoir, and the interface energy includes what that gained; had the two crystals been their only source, with pure elements left over, the same cells would give about 0.9 J/m², or less if those elements reacted in turn", "in 1 of its 2 cells the two crystals have mixed, so the interface isn't abrupt: the barrier there is that of the mixed layer found, and not of the contact's own crystal and face, and the interface energy includes the heat of that reaction, as far as this thin cell and short search let it go"]}, "run_times": ["structure search with the learned potential PET-MAD, 2 runs (134 to 146 atoms): 756 to 814 s each on 16 vCPUs (AMD EPYC).", "r²SCAN relaxation in our DFT code, 2 runs (134 to 146 atoms): 65 to 113 s each on 16 vCPUs (AMD EPYC).", "r²SCAN single point in our DFT code (146 atoms): 813 s on 16 vCPUs (AMD EPYC).", "r²SCAN single point in our DFT code (134 atoms): 101 s on 16 vCPUs (AMD EPYC)."]}